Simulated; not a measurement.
{"step": "cyclo[CCHCH2CH2CHCHCHCH]* → cyclo[CCHCH2CHCHCHCHCH]* + H*", "face": "θ-CuAl₂(101)", "about": "Part of a network of reactions for the thermal atomic layer deposition of CuAl2 on itself. The slab was cut from the crystal at rev-vdW-DF2's lattice (a = 6.044, c = 4.870 Å), and is 6.3 Å thick, with its lowest 42% of atoms held and Al and Cu outermost. In rev-vdW-DF2 its surface energy is 20% above that of the lowest face that was tried, (001), at chemical potentials midway between those of the film's equilibria with its two neighbouring solids. In rev-vdW-DF2's tests of this slab with Cl, CO and an adatom, a finer k-mesh than the energies' moved an energy of adsorption by up to 0.03 eV (2.5%), a wider cell (where the site was the same) by 0.01 eV (1.1%), and more held layers by 0.11 eV (10.4%), where the percentages are of those energies' mean size. By rev-vdW-DF2's static energies this ending would take up more Al even at the film's Al-poor limit, so a lone fragment here binds to a face that would probably be partly covered. The film is taken to be this form of the crystal, though it may grow in another, or be amorphous.", "method": "Plane-wave PAW DFT in our DFT code. rev-vdW-DF2 made the structures and vibrations, from starts that learned potentials proposed, and r²SCAN+rVV10, optB88-vdW and RPBE are single points on those structures. optB88-vdW is close kin to rev-vdW-DF2, so their agreement shows little, and RPBE has no dispersion, so it binds large fragments too weakly. A star marks what is adsorbed. Each fragment is alone in its cell on a clean face, where a film that grows is crowded and rough. Energies are electronic, with no zero-point energy unless they say so. The slab is Al48Cu24, with its lowest 30 atoms held, in a cell of 1.41 nm² by 22.5 Å, with a dipole correction. Its k-mesh is 2×2 shifted for structures and 3×3 shifted for energies, which are extrapolated from a Gaussian smearing of 0.2 eV. Each energy had a search for lower electronic states. rev-vdW-DF2's also tested for a magnet, and the other methods have spin only where it found one. Wavenumbers are with the slab held still, so by the reduced mass the stretch of a bond to one of its atoms is too low, by up to about half where that atom is much the lighter. Reactants and products are each at their lowest found, and apart, from runs that aren't among those timed here. Atoms count as bonded within 1.22 times the sum of their covalent radii plus 0.1 Å, and hollows of different stacking aren't told apart.", "search": "The learned potential PET-MAD began 18 scans and 40 guesses with the bonds half made, and refined the lowest, which it also tried at 24 other places. Another learned potential climbed from 32 copies of the lowest tops. DFT tried 3 of the lowest paths, and a lower one may exist. Moves between sites and conformers are taken to be faster than the step. One calculator jumped between all these structures, which is the likely cause of any warning on its trajectory's energy.", "known_errors": ["Against 15 barriers of small molecules on Ru, Rh, Ir and NiAl, derived from measurements (three are those of functionals that match molecular beams, one of them RPBE), the mean absolute error was 0.41 eV (46% of the mean size) in rev-vdW-DF2, 0.50 (55%) in r²SCAN+rVV10, 0.35 (39%) in optB88-vdW and 0.16 (18%) in RPBE. On average rev-vdW-DF2 put the 7 from the gas 0.56 eV (77%) too low, the 5 splittings on the surface 0.29 eV (31%) too low and the 3 recombinations 0.28 eV (22%) too high. In rev-vdW-DF2, 29 differences between them of over 0.2 eV (0.87 on average) were 58% off, and 86% had the right sign. So rev-vdW-DF2 missed our pass mark (0.2 eV and 25%, with differences under 50% off and 85% right in sign). RPBE met it. Trends between faces are barely tested. No measured case had a halogen, a precursor or a large ligand, or was on Mo or a silicide.", "A random 162 steps were searched again on PET-MAD alone, about three times as hard and from another seed. In rev-vdW-DF2 its top was over 0.1 eV lower (about 14% of a typical barrier) in 24, and that much higher in 11. Only 10 of the lower ones were converged saddles that lead to the products, and those were at most 0.5 eV lower.", "As a test of the program alone, VASP made r²SCAN+rVV10 single points on the same structures for 1099 steps of smaller fragments without spin. Its barriers differed from our DFT code's by a mean 0.004 eV (0.6% of their mean size), and by at most 0.03."], "outcome": "The top is a saddle that was converged on DFT's forces, with a negative curvature along its mode. DFT relaxations from its two sides gave the structures before and after it. Those could stop at 0.05 eV/Å, so either may be a shelf and no true minimum.", "top_above_the_reactants_eV": {"rev-vdW-DF2": 1.31, "r²SCAN+rVV10": 1.33, "optB88-vdW": 1.4, "RPBE": 1.42, "range": "0.11 eV, 8% of their mean size (0.09 eV without RPBE)"}, "reaction_energy_eV": {"rev-vdW-DF2": 0.22, "r²SCAN+rVV10": 0.06, "optB88-vdW": 0.24, "RPBE": 0.27, "range": "0.21 eV, 106% of their mean size (0.18 eV without RPBE)", "signs": "agree"}, "rates": {"about": "By transition-state theory, at kT/h over the highest in free energy of the top and the two sides, with no tunnelling, diffusion or count of equivalent paths. Where two fragments meet, a constant is per site, and is to be multiplied by both coverages. The adsorbate's atoms vibrate harmonically on a rigid slab, with imaginary modes and those under 50 cm⁻¹ raised to that, which understates the entropy of what is loosely bound.", "°C": [200, 300, 400], "forward": {"rev-vdW-DF2_zero_point_change_to_the_top_eV": -0.18, "rev-vdW-DF2_prefactor_over_the_top_at_300_°C_per_s": "9.2e+12", "log10_rate_constant_per_s": {"rev-vdW-DF2": [0.8, 3.0, 4.6], "r²SCAN+rVV10": [0.7, 2.9, 4.5], "optB88-vdW": [0.0, 2.3, 4.0], "RPBE": [-0.3, 2.1, 3.8], "range": [1.1, 0.9, 0.8], "range_without_RPBE": [0.8, 0.7, 0.6]}}, "backward": {"rev-vdW-DF2_zero_point_change_to_the_top_eV": -0.06, "rev-vdW-DF2_prefactor_over_the_top_at_300_°C_per_s": "5.1e+12", "log10_rate_constant_per_s": {"rev-vdW-DF2": [1.7, 3.6, 5.0], "r²SCAN+rVV10": [-0.2, 2.1, 3.7], "optB88-vdW": [1.0, 3.1, 4.5], "RPBE": [1.0, 3.1, 4.6], "range": [1.9, 1.5, 1.3], "range_without_RPBE": [1.9, 1.5, 1.3]}}}, "in_rev-vdW-DF2": {"apart": {"cyclo[CCHCH2CH2CHCHCHCH]*": "C to 1 Al and 1 Cu; C to 1 Al (×2); C to 1 Cu", "cyclo[CCHCH2CHCHCHCHCH]*": "C to 1 Al and 1 Cu; C to 1 Al (×2); C to 1 Cu", "H*": "H to 1 Al and 1 Cu"}, "along_the_path": {"before": {"eV_against_the_top_on_the_structures_mesh": -1.02, "parting_C10–H11_Å": 1.11, "bonded": "C to 1 Al and 1 Cu; C to 1 Cu; C to 1 Al (×2)"}, "top": {"eV_against_the_top_on_the_structures_mesh": 0.0, "parting_C10–H11_Å": 1.73, "bonded": "C to 1 Al and 1 Cu; C to 1 Cu; C to 1 Al (×2); H to 1 Cu"}, "after": {"eV_against_the_top_on_the_structures_mesh": -0.08, "parting_C10–H11_Å": 2.29, "bonded": "C to 1 Al and 1 Cu; C to 1 Cu; C to 1 Al (×2); H to 1 Al and 1 Cu"}}, "at_the_top": {"bonds_to_the_slab_Å": {"C1–Al(s)": [2.03], "C1–Cu(s)": [2.19], "C2–Cu(s)": [2.18], "C6–Al(s)": [2.28], "H11–Cu(s)": [1.63], "C16–Al(s)": [2.16]}, "own_bonds_Å": {"C1–C2": 1.43, "C2–C4": 1.42, "C4–C6": 1.42, "C6–C8": 1.44, "C8–C10": 1.38, "C10–C13": 1.51, "C1–C16": 1.45, "C13–C16": 1.53}, "bader_charge_e": -1.83, "bader_charges_e": {"C1": -0.69, "C2": -0.12, "C4": -0.08, "C6": -0.35, "C8": -0.05, "C10": -0.04, "C13": 0.04, "C16": -0.45}, "work_function_eV": {"clean": 4.6, "with_it": 4.14}, "d_band_centre_of_the_bonded_atoms_when_clean_eV": -3.3, "largest_move_of_a_slab_atom_Å": 0.56, "wavenumbers_cm-1": "519i 76 119 145 166 176 186 257 285 317 343 439 463 573 608 646 727 732 751 795 815 837 850 858 899 909 948 983 1063 1114 1144 1182 1234 1255 1299 1320 1357 1380 1403 1408 1435 1460 1544 2896 2918 2973 2992 3017 3032 3038 3061", "structure_Å": "C1 0.00 0.00 1.24; C2 -1.33 0.09 1.75; H3 -1.86 -0.87 1.80; C4 -2.16 1.15 2.23; H5 -3.16 0.79 2.49; C6 -2.08 2.57 2.27; H7 -3.04 3.02 2.57; C8 -1.00 3.51 2.36; H9 -1.34 4.55 2.42; C10 0.36 3.32 2.41; H11 0.91 3.61 0.80; H12 0.94 4.19 2.72; C13 1.05 1.98 2.54; H14 0.62 1.47 3.42; H15 2.11 2.18 2.78; C16 1.03 1.01 1.36; H17 2.03 0.57 1.21; Cu(s) -1.39 0.31 -0.42; Al(s) 0.39 -1.56 -0.01; Al(s) -2.48 2.75 0.03; Cu(s) 1.88 4.32 -0.29; Al(s) 0.91 2.01 -0.55"}}, "run_times": ["a search for a fragment's poses with the learned potential PET-MAD (89 atoms): 877 s on 16 vCPUs (Intel Xeon).", "a search for a step's saddles with the learned potential PET-MAD (89 atoms): 471 s on 16 vCPUs (Intel Xeon).", "rev-vdW-DF2 search for a saddle and its ends in our DFT code, with the learned potential PET-MAD choosing the steps, 2 runs (89 atoms): 431 to 1,005 s each on 16 vCPUs (AMD EPYC, Intel Xeon).", "rev-vdW-DF2 relaxation of a slab in our DFT code (72 atoms): 53 s on 16 vCPUs (Intel Xeon).", "rev-vdW-DF2 single point on a slab in our DFT code, with a search for lower electronic states, 3 runs (72 to 89 atoms): 18 to 506 s each on 16 vCPUs (AMD EPYC, Intel Xeon).", "r²SCAN+rVV10 single point on a slab in our DFT code, with a search for lower electronic states, 2 runs (72 to 89 atoms): 152 to 157 s each on 16 vCPUs (Intel Xeon).", "optB88-vdW single point on a slab in our DFT code, with a search for lower electronic states, 2 runs (72 to 89 atoms): 28 to 69 s each on 16 vCPUs (AMD EPYC, Intel Xeon).", "RPBE single point on a slab in our DFT code, with a search for lower electronic states, 2 runs (72 to 89 atoms): 21 to 39 s each on 16 vCPUs (AMD EPYC).", "searches for saddles and their ends with a learned potential, and not DFT (89 atoms): 30 s on one shared H100.", "rev-vdW-DF2 force constants of an adsorbate by finite differences in our DFT code, 3 runs (89 atoms): 330 to 1,168 s each on 16 vCPUs (AMD EPYC, Intel Xeon)."]}